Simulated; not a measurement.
{"compound": "Al3(OMe)3Cl6", "formula": "C3H9Al3Cl6O3", "g_per_mol": 386.7, "ligands_with_charges_guessed_from_their_bond_lengths": {"OMe": "C[O-], bound by 1 O to 2 metal atoms", "Cl": "[Cl-], bound by 1 Cl"}, "crystal": "The start is a measured structure (at 213 K, Gelbrich, 1999, doi:10.1107/S0108270199000505; COD 2008580). As it's used here, it's in P2_1/c and is made of molecules, with 4 C3H9Al3Cl6O3 in a primitive cell.", "method": "Plane-wave PAW DFT in VASP 6.6.1, at 520 eV, without spin–orbit coupling. rev-vdW-DF2 relaxed the crystal, with its cell and in its starting symmetry unless a mode at Γ proved clearly unstable, and the free molecule. r²SCAN-D4, r²SCAN+rVV10 and, in all but the dearest crystals, PBE0-D4 are single points on those structures. The compound is taken to stay this crystal and to evaporate whole: melting, other crystal forms, the loss of a ligand and decomposition weren't calculated, so a value doesn't show that it can be sublimed. Each molecule is in a cube that keeps it over 9 Å from its images, with a dipole correction. The crystal's k-mesh is 2×2×2 for its energies, in a primitive cell of 10.4×10.6×13.6 Å. PBE0's exact exchange is cut off at 7 Å in both phases. No other size of molecule was tried in the vapour. Every method shares rev-vdW-DF2's harmonic vibrations. The crystal has no thermal expansion or disorder, which overstates the entropy of sublimation and the pressure. The gas is ideal, with one conformer and any mirror image. Above its melting point the real pressure is the liquid's, which is lower. The vibrations come from finite differences, of 0.007 Å in the gas and 0.015 Å in the crystal, in a cell of 96 atoms at one k-point, with Phonopy and no dipole–dipole correction. Imaginary modes count as real, and none as under 8 cm⁻¹. By our own approximation, each group that can turn has a weak further spring, so that its entropy tends to a free rotor's and doesn't grow without limit.", "known_errors": ["In a check against measurements, rev-vdW-DF2 met our marks for enthalpies and temperatures, but missed our mark for changes between like compounds. They're mostly halides, carbonyls, cyclopentadienyls and β-diketonates, with no amide or alkoxide. Some vibrations, single points and gases' shapes were redone after its first scores.", "On 69 measured crystals the enthalpy's mean error was 13% in rev-vdW-DF2, 13% in r²SCAN-D4, 19% in r²SCAN+rVV10 and 11% in PBE0-D4, with biases of +8%, +3%, +17% and +3%. Part of that is the measurements', as two of one compound differ by 13% on average, in the 39 that have several. In rev-vdW-DF2 the change between 92 like pairs was off by 14 kJ/mol (81% of its mean size), with the right sign in 40 of the 53 changes of 10 kJ/mol or more.", "On 29, the kelvins at which a measured pressure is reached were off by 8%, 12%, 8% and 12%, in that order of methods, and the pressures by a mean 1.0, 1.6, 1.0 and 1.7 powers of ten. For the 16 metal-organics, hypothetical packings included, log10 of the calculated pressure over the measured one averaged +1.2, +1.9, +0.1 and +2.4, and 9 M(acac)3's entropies of sublimation were 12 to 20% too high, which r²SCAN+rVV10's high enthalpies offset.", "Hypothetical packings were off by 24% in 25 enthalpies and 15% in 6 temperatures, in rev-vdW-DF2. The worst temperature, ZrBr4's, was off by -44%.", "A second DFT program, our DFT code, repeated 44 early crystals' static energies on the same structures. It differed by a mean 1.5% in r²SCAN+rVV10, but was always lower in rev-vdW-DF2: by 4 to 7% for compounds with carbon, and by up to 18% for halides.", "In small crystals, 680 eV (six tested) or finer grids (five) moved the static energies by 0.6% at most. Another 3 Å on the least vacuum and the mesh's least repeat (eleven) moved them by up to 0.3%, or 2% in SbI3. A larger cell for the vibrations moved six crystals' entropies by up to 1.6%, and their lowest optical modes by up to 7%, but in 39 whose first cell had forces of over 0.04 eV/Å it moved the entropy by up to 6%, and in 17 of those a low mode by 10 to 58%. ", "For a random 30 early molecules of over 35 atoms, a longer search of the gas's shapes, from another seed, gained at most 0.6 kJ/mol (0.3% of the static energy). "], "spin": {"net_unpaired_electrons": "0", "about": "No other spin of the crystal's own molecule was calculated. The monomer's spin was chosen separately."}, "sublimation": [{"change": "Al3(OMe)3Cl6, crystal → Al3(OMe)3Cl6, gas", "static_energy_kJ_per_mol": {"rev-vdW-DF2": 121.5, "r²SCAN-D4": 111.7, "r²SCAN+rVV10": 123.9, "PBE0-D4": 117.3, "range": "12.2 kJ/mol, 10% of their mean size"}, "enthalpy_at_298_K_kJ_per_mol": {"rev-vdW-DF2": 115.8, "r²SCAN-D4": 106.0, "r²SCAN+rVV10": 118.3, "PBE0-D4": 111.6, "range": "12.3 kJ/mol, 11% of their mean size"}, "entropy_at_298_K_and_1_bar_J_per_mol_K": 236, "zero_point_change_kJ_per_mol": -3.3}, {"change": "1/3 Al3(OMe)3Cl6, crystal → AlCCl2H3O (the monomer), gas", "static_energy_kJ_per_mol": {"rev-vdW-DF2": 195.5, "r²SCAN-D4": 205.8, "r²SCAN+rVV10": 212.8, "PBE0-D4": 204.3, "range": "17.3 kJ/mol, 8% of their mean size"}, "enthalpy_at_298_K_kJ_per_mol": {"rev-vdW-DF2": 189.2, "r²SCAN-D4": 199.5, "r²SCAN+rVV10": 206.4, "PBE0-D4": 198.0, "range": "17.2 kJ/mol, 9% of their mean size"}, "entropy_at_298_K_and_1_bar_J_per_mol_K": 209, "zero_point_change_kJ_per_mol": -6.2}], "vapour_pressure_over_the_crystal": {"°C": [25, 75, 125, 175], "log10_Pa": {"r²SCAN-D4": [-1.3, 1.4, 3.4, 4.9], "r²SCAN+rVV10": [-3.4, -0.5, 1.7, 3.4], "PBE0-D4": [-2.3, 0.5, 2.6, 4.2]}, "K_at_which_it_is_133_Pa_(1_Torr)": {"rev-vdW-DF2": 400, "r²SCAN-D4": 365, "r²SCAN+rVV10": 408, "PBE0-D4": 385, "range": "43 K, 11% of their mean size"}, "share_of_the_molecules_there": {"Al3(OMe)3Cl6": {"rev-vdW-DF2": 1.0, "r²SCAN-D4": 1.0, "r²SCAN+rVV10": 1.0, "PBE0-D4": 1.0}, "AlCCl2H3O (the monomer)": {"rev-vdW-DF2": 1.2e-11, "r²SCAN-D4": 1.9e-15, "r²SCAN+rVV10": 2.3e-13, "PBE0-D4": 8.5e-14}}}, "parts_of_the_first_static_energy_kJ_per_mol": {"parting_the_rigid_molecules_in_rev-vdW-DF2": 124.0, "their_relaxing_in_the_gas_in_rev-vdW-DF2": -2.5, "the_D4_term_of_r²SCAN-D4": 58.8, "the_D4_term_of_PBE0-D4": 107.8}, "in_rev-vdW-DF2": {"mean_bonds_Å": {"measured": {"Al–Cl": 2.096, "Al–O": 1.807}, "relaxed_crystal": {"Al–Cl": 2.117, "Al–O": 1.825}, "gas": {"Al–Cl": 2.107, "Al–O": 1.834}}, "crystal": {"density_g_per_cm3": 1.716, "short_contacts_between_molecules_Å": {"Cl···C": 3.31, "Cl···H": 2.84, "Cl···Cl": 3.59, "Cl···Al": 3.81}, "lowest_optical_modes_at_Γ_cm-1": "21 31 35 35 37 37 39 42 44 46 46 48", "space_group": "P2_1/c", "hall_symbol": "-P 2ybc", "cell_Å_and_degrees": [10.386, 13.617, 10.584, 90.0, 90.536, 90.0], "fractional_sites": "Cl 0.4967 0.4081 0.7696; Cl 0.6208 0.3852 0.4528; Cl 0.9731 0.3565 0.9565; Cl 0.0269 0.5305 0.7044; Cl 0.8159 0.7571 0.7779; Cl 0.5173 0.6629 0.8766; Al 0.6476 0.4338 0.6412; Al 0.8945 0.4505 0.8160; Al 0.6984 0.6309 0.7967; O 0.7920 0.3788 0.7103; O 0.6939 0.5632 0.6477; O 0.7771 0.5333 0.8869; C 0.8075 0.2712 0.7016; C 0.7289 0.6173 0.5310; C 0.7343 0.5202 0.0191; H 0.9102 0.2533 0.7098; H 0.7707 0.2477 0.6089; H 0.7532 0.2363 0.7780; H 0.7174 0.5677 0.4502; H 0.8293 0.6413 0.5405; H 0.6632 0.6800 0.5206; H 0.8032 0.4722 0.0681; H 0.6379 0.4873 0.0174; H 0.7331 0.5923 0.0653"}, "gas": {"Al3(OMe)3Cl6": {"search": "The learned potential OrbMol-v2 relaxed 16 shaken starts, with any groups turned, and no other isomer tried. DFT relaxed the shape that it has in the crystal's start, and the potential's lowest. They ended within 0.3 kJ/mol.", "ligand_atoms_at_bonding_distance": "Al has 2 Cl and 2 O (×3)", "dipole_D": 2.28, "symmetry_within_0.3_Å": {"symmetry_number": 1, "is_chiral": true}, "lowest_modes_cm-1": "19 42 53 56 59 65 69 71 87 88 98 101", "structure_Å": "Cl 1.923 0.938 -1.998; Cl -0.354 -1.419 -3.496; Cl -2.003 3.087 0.769; Cl -2.626 -0.422 1.336; Cl 0.444 -1.936 2.860; Cl 3.239 -0.587 1.140; Al 0.236 -0.310 -1.800; Al -1.377 1.082 0.552; Al 1.147 -0.788 1.242; O -1.155 0.725 -1.229; O 0.429 -1.398 -0.337; O 0.335 0.862 1.166; C -2.074 1.351 -2.187; C -0.112 -2.772 -0.349; C 1.155 2.027 1.558; H -2.069 0.758 -3.109; H -1.742 2.379 -2.381; H -3.083 1.355 -1.756; H 0.609 -3.431 0.150; H -0.249 -3.078 -1.391; H -1.068 -2.775 0.190; H 1.850 2.253 0.740; H 1.708 1.769 2.469; H 0.484 2.871 1.747"}, "AlCCl2H3O (the monomer)": {"search": "The learned potential OrbMol-v2 relaxed 32 shaken starts, with its groups turned and its ligands swung about the metal. DFT relaxed the shape that it has in the crystal's start, and the potential's lowest. They ended within 0.3 kJ/mol.", "net_unpaired_electrons": 0, "ligand_atoms_at_bonding_distance": "Al has 2 Cl and 1 O", "dipole_D": 1.75, "symmetry_within_0.3_Å": {"symmetry_number": 1}, "lowest_modes_cm-1": "78 87 100 141 222 241 404 600 742 1120 1145 1170", "structure_Å": "Cl -0.279 -1.504 -1.529; Cl 1.718 0.240 0.930; Al -0.098 -0.032 -0.070; O -1.432 0.925 0.284; C -1.678 1.995 1.189; H -0.787 2.246 1.790; H -2.496 1.714 1.870; H -1.985 2.887 0.622"}}}, "run_times": ["r²SCAN single point on a molecule, to choose its spin, in VASP, 2 runs (8 to 24 atoms): 39 to 43 s each on 16 vCPUs (AMD EPYC, Intel Xeon).", "rev-vdW-DF2 relaxation of a crystal and its cell in VASP (96 atoms): 1,234 s on 16 vCPUs (AMD EPYC).", "rev-vdW-DF2 force constants of a crystal by finite differences in VASP (96 atoms): 4,326 s on 16 vCPUs (AMD EPYC).", "phonons and free energies from the force constants, in Phonopy (96 atoms): 3 s on 4 vCPUs (AMD EPYC).", "single points on a crystal, up to r²SCAN+rVV10, in VASP (96 atoms): 573 s on 16 vCPUs (AMD EPYC).", "single points on a crystal, up to PBE0, in VASP (96 atoms): 3,693 s on 32 vCPUs (AMD EPYC).", "rev-vdW-DF2 single point on a molecule in its crystal's shape, in VASP (24 atoms): 115 s on 16 vCPUs (AMD EPYC).", "a search of a molecule's shapes, with the learned potential OrbMol-v2, 2 runs (8 to 24 atoms): 19 to 35 s each on 8 vCPUs (AMD EPYC).", "rev-vdW-DF2 relaxation of a molecule in VASP, 4 runs (8 to 24 atoms): 265 to 806 s each on 16 vCPUs (AMD EPYC, Intel Xeon).", "rev-vdW-DF2 force constants of a molecule by finite differences in VASP, 4 runs (8 to 24 atoms): 1,073 to 1,921 s each on 16 vCPUs (AMD EPYC, Intel Xeon).", "single points on a molecule, up to r²SCAN+rVV10, in VASP, 2 runs (8 to 24 atoms): 189 to 294 s each on 16 vCPUs (AMD EPYC).", "single points on a molecule, up to PBE0, in VASP, 2 runs (8 to 24 atoms): 65 to 194 s each on 16 vCPUs (AMD EPYC)."]}